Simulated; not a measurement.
{"formula": "BaCuPdF6", "space_group": "C2", "property": "phonon spectrum", "method": {"name": "harmonic phonons by finite displacements in r²SCAN", "program": "Our DFT code for the forces and phonopy 4.13 for the interpolation, with our own scripts for the force constants and sums", "known_error": "In our tests of r²SCAN, 11 of 136 crystals with a measured structure had an imaginary mode, and in 7 crystals whose lowest mode was at 20i to 73i cm⁻¹, VASP's lay within 9 cm⁻¹ of it."}, "notes": ["The force constants are from frozen waves at 6 distinct wavevectors, on a superlattice that is at least 10 Å across.", "The LO–TO splitting is from Born charges and ε∞ found by perturbation theory in our DFT code with PBEsol+U, on the crystal as relaxed in PBEsol+U, with a U of 7 eV on Cu and 3.5 eV on Pd, so the longitudinal modes and the highest frequency are less sure than the rest.", "The optical frequencies at Γ are without the shift of the longitudinal modes.", "The zone's boundary is listed only where a wave doubles the cell.", "The forces are those of its calculated ferrimagnetic order at 0 K.", "The dispersion's lines are in the reciprocal axes of the conventional cell, and run from Γ up to the wave that doubles the primitive cell. A point with * is interpolated, which is least sure for the lowest branches, and can make a real mode imaginary. At ζ = 0 the longitudinal modes have their shift for that direction.", "A negative frequency is an imaginary one.", "Wavevectors q are in the reciprocal axes of the conventional cell. After ≡ comes the shortest equivalent one.", "The remaining notes are on the crystal's structure and ground state.", "r²SCAN can choose the wrong magnetic order, or give one to a crystal that really has none."], "caution": "Some of these results are doubtful; see the notes after them.", "values": {"has_imaginary_modes": true, "most_imaginary_frequency_cm-1": -33, "most_imaginary_at": "q = (1, 0, 1/2) ≡ (0, 1, 1/2)", "highest_frequency_cm-1": 489, "optical_frequencies_at_gamma_cm-1": [61, 92, 94, 103, 112, 130, 144, 147, 170, 188, 190, 205, 221, 227, 254, 306, 313, 332, 341, 361, 406, 427, 435, 446], "highest_longitudinal_frequency_at_gamma_cm-1": 489, "frequencies_at_zone_boundary_cm-1": {"q = (1, 0, 1/2) ≡ (0, 1, 1/2)": [-33, 50, 67, 70, 83, 91, 103, 113, 117, 136, 162, 167, 178, 197, 208, 220, 239, 263, 307, 326, 348, 351, 387, 402, 429, 440, 449], "q = (1, 0, 0) ≡ (0, 1, 0)": [-22, 45, 51, 67, 77, 97, 102, 120, 128, 159, 162, 165, 171, 186, 210, 223, 234, 253, 314, 320, 333, 358, 375, 399, 426, 444, 480], "q = (1/2, 1/2, 1/2)": [6, 43, 56, 71, 74, 92, 100, 121, 130, 138, 149, 170, 185, 197, 217, 223, 236, 262, 316, 322, 335, 354, 374, 402, 436, 441, 452], "q = (1/2, 1/2, 0)": [26, 28, 70, 73, 83, 89, 102, 118, 131, 138, 152, 169, 179, 195, 218, 225, 229, 268, 311, 324, 334, 355, 376, 415, 432, 442, 456], "q = (0, 0, 1/2)": [57, 61, 68, 74, 75, 84, 107, 122, 127, 137, 156, 170, 186, 191, 202, 224, 236, 255, 309, 316, 335, 346, 386, 406, 433, 445, 470]}, "dispersion_cm-1": {"(ζ, 0, 0)": {"ζ = 0": [0, 0, 0, 63, 92, 95, 111, 112, 131, 144, 147, 186, 188, 193, 205, 221, 245, 263, 306, 316, 341, 347, 386, 406, 435, 446, 461], "ζ = 1/2*": [23, 36, 50, 76, 84, 90, 102, 121, 132, 144, 149, 169, 183, 192, 219, 225, 231, 264, 314, 321, 338, 358, 373, 406, 439, 446, 452], "ζ = 1": [-22, 45, 51, 67, 77, 97, 102, 120, 128, 159, 162, 165, 171, 186, 210, 223, 234, 253, 314, 320, 333, 358, 375, 399, 426, 444, 480]}, "(0, ζ, 0)": {"ζ = 0": [0, 0, 0, 61, 94, 103, 106, 121, 130, 147, 148, 170, 189, 190, 205, 222, 227, 254, 307, 313, 332, 361, 383, 411, 427, 443, 489], "ζ = 1/2*": [-14, 38, 64, 66, 81, 89, 106, 115, 117, 154, 158, 171, 182, 189, 207, 222, 231, 253, 312, 313, 333, 359, 380, 407, 427, 442, 485], "ζ = 5/6*": [-23, 49, 55, 61, 80, 98, 101, 119, 123, 159, 161, 169, 171, 187, 209, 223, 234, 253, 314, 319, 333, 358, 376, 401, 427, 444, 480], "ζ = 1": [-22, 45, 51, 67, 77, 97, 102, 120, 128, 159, 162, 165, 171, 186, 210, 223, 234, 253, 314, 320, 333, 358, 375, 399, 426, 444, 480]}, "(0, 0, ζ)": {"ζ = 0": [0, 0, 0, 81, 92, 94, 103, 112, 133, 144, 147, 171, 188, 202, 205, 221, 237, 255, 306, 314, 338, 341, 389, 406, 435, 446, 471], "ζ = 1/4*": [34, 35, 50, 84, 88, 94, 99, 109, 132, 141, 151, 171, 187, 198, 204, 223, 237, 255, 307, 315, 335, 345, 387, 406, 434, 446, 471], "ζ = 1/2": [57, 61, 68, 74, 75, 84, 107, 122, 127, 137, 156, 170, 186, 191, 202, 224, 236, 255, 309, 316, 335, 346, 386, 406, 433, 445, 470]}}, "density_of_states": {"bin_width_cm-1": 25, "percent_of_modes": [2, 5, 7, 8, 8, 7, 7, 7, 7, 4, 4, 0, 7, 5, 4, 3, 4, 8, 3, 0], "percent_imaginary": 0.4}, "mean_frequency_cm-1": null, "zero_point_energy_meV_per_atom": null, "vibrational_entropy_J_per_K_mol_atoms": null, "isochoric_heat_capacity_J_per_K_mol_atoms": null}, "structure": {"cell": {"a": 5.719, "b": 9.299, "c": 5.575, "beta": 92.77}, "sites": [["Ba", "2a", 0, 0, 0], ["Cu", "2b", 0, 0.3218, 0.5], ["Pd", "2b", 0, 0.6607, 0.5], ["F", "4c", 0.1359, 0.4721, 0.6994], ["F", "4c", 0.1705, 0.1777, 0.6841], ["F", "4c", 0.1854, 0.8055, 0.739]], "relaxed_in": "r²SCAN", "starting_structure": "a calculated one from the Alexandria database"}, "ground_state": {"method": "r²SCAN", "program": "our DFT code", "energy_above_hull_meV_per_atom": 55, "magnetic_order": "ferrimagnetic", "kind_of_order_is_decided_in_this_method": false}, "notes_on_the_results": {"notes": ["There are imaginary modes at 2 of the 6 wavevectors that were calculated. The lowest calculated mode is 33i cm⁻¹ at q = (1, 0, 1/2) ≡ (0, 1, 1/2). It has 42% of its kinetic energy on F, 38% on Ba and 15% on Pd. F moves furthest. So the crystal would distort at 0 K, unless zero-point motion prevents it. Heat can make such a structure stable, which harmonic phonons can't show.", "The sums over the modes don't count as values, since they need every mode to be real. With every imaginary mode, which is 0.4% of all, taken as a real one of the same size, the sums over the zone give a mean frequency of 220 cm⁻¹, a zero-point energy of 40.8 meV per atom, and at 298 K an entropy of 31.0 and a heat capacity of 22.2 J/(K·mol of atoms). The lowest gap in the spectrum runs from 271 to 306 cm⁻¹.", "The remaining notes are on the crystal's structure and ground state.", "The magnetic order is undecided, since the lowest states are too close to rank with confidence.", "Without a U, the gap in r²SCAN of a compound with moments on an open d shell can be several times too narrow."]}, "run_times": {"this_property": ["Our DFT code, r²SCAN single point (9 atoms, 192 k-points, spin-polarised): 2.3 min on 4 vCPUs (Intel Xeon).", "Our DFT code, r²SCAN single point, 130 runs (spin-polarised): from 7 s (9 atoms, 192 k-points) to 1.9 min (18 atoms, 96 k-points) on 16 vCPUs, summing to 89 min.", "Our DFT code, PBEsol+U single point, 5 runs (9 atoms, spin-polarised): from 13 s (32 k-points, light settings) to 64 s (256 k-points) on 4 vCPUs (Intel Xeon), summing to 2.2 min.", "Our DFT code, PBEsol+U search for the lowest filling of the orbitals, 2 runs (9 atoms, 3×3×3 k-mesh, spin-polarised, light settings): 16 to 39 s each on 4 vCPUs (Intel Xeon).", "Our DFT code, PBEsol+U relaxation (9 atoms, 60 k-points, spin-polarised, 6 steps): 42 s on 4 vCPUs (Intel Xeon).", "Our DFT code, PBEsol+U single point with band energies (9 atoms, 256 k-points, bands at 132 k-points, spin-polarised): 28 s on 16 vCPUs (Intel Xeon).", "Our DFT code, PBEsol+U single point with band energies (9 atoms, 256 k-points, bands at 40 k-points, spin-polarised): 1.7 min on 4 vCPUs (Intel Xeon).", "Our DFT code, PBEsol+U DFPT permittivity and Born charges with their ground state (9 atoms, 5×5×5 k-mesh, further k-points of its own for the field's response, spin-polarised): 19 s on 16 vCPUs (AMD EPYC).", "phonopy, phonon spectrum and thermal properties from given force constants (9 atoms): 5 s on 4 vCPUs (AMD EPYC).", "phonopy, phonon density of states from given force constants (9 atoms): 3 s on 4 vCPUs (AMD EPYC).", "phonopy, phonon dispersion from given force constants (9 atoms): 2 s on 4 vCPUs (AMD EPYC).", "Together these used 24 vCPU-hours."]}}